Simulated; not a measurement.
{"formula": "BaNi2As2", "space_group": "C2/c", "property": "band gap", "method": {"name": "HSE06, without phonons or spin–orbit coupling", "program": "dft", "known_error": "In our tests HSE06 closed several narrow gaps, of up to 0.3 eV, and an optical one of 0.75 eV. A zero can also be false where the real crystal has a lower symmetry."}, "caution": "The crystal's structure or ground state is in some doubt; see the notes after the results.", "values": {"band_gap_eV": 0.0}, "measured": ["Measured on Ba(NiAs)2 (I4/mmm): band gap 0 eV (metallic, no gap).", "Measured on BaNi2As2 (phase not stated): band gap 0 eV (a metal, no gap)."], "structure": {"cell": {"a": 10.782, "b": 6.541, "c": 7.786, "beta": 133.39}, "sites": [["Ba", "4e", 0, 0.124, 0.25], ["Ni", "8f", 0.107, 0.391, 0.9914], ["As", "8f", 0.1853, 0.3696, 0.7736]], "relaxed_in": "r²SCAN", "starting_structure": "a calculated one from the Alexandria database"}, "ground_state": {"method": "r²SCAN", "program": "dft", "energy_above_hull_meV_per_atom": 15, "band_gap_eV": 0.0, "magnetic_order": "none"}, "notes_on_the_results": {"notes": ["The remaining notes are on the crystal's structure and ground state.", "The crystal lies 15 meV per atom above another structure of this formula, one from the Materials Project in space group I4/mmm."]}, "run_times": {"this_property": ["HSE06 single point with band energies (10 atoms, 80 k-points, bands at 14 k-points): 46 s on 16 vCPUs (AMD EPYC)."]}}